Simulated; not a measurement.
{"formula": "CaIr4Ge2", "space_group": "P4_2/mnm", "property": "relaxed structure and formation energy", "method": {"name": "r²SCAN", "program": "our DFT code", "known_error": "On alloys and other crystals with few anions or none in our tests, it missed measured formation enthalpies by 0.05 eV per atom and volumes by 1.5% on average. Its competing phases and elements may have used any of our builds. Put on one zero, their energies agreed within 0.13 meV per atom in nine of ten, but about one magnetic run in fifty ended in another state."}, "notes": ["A learned potential took the relaxation's first steps, and DFT finished it. No distortion of lower symmetry was looked for, except any that an order of spins or orbitals brings, so the crystal may be unstable against one.", "The values with spin–orbit coupling rest on a further run, with no atom moved. All the others leave it out. In our tests on six compounds, our DFT code and VASP differed by 0.01 eV per atom on average in the coupling's effect on the formation energy.", "The hull is built from a list of measured and predicted phases of these elements, in the same method. Most of those were relaxed by a learned potential and then loosely by DFT, which in a few left the potential's cell as it was.", "In our tests the cohesive energies of 22 transition metals missed by 0.4 eV per atom on average, and a compound carries its elements' errors in proportion.", "The states at the Fermi level are averaged over about 0.1 eV.", "The formation energy is relative to fcc Ca, fcc Ir and diamond Ge.", "Our list of phases has no other structure of this formula, so none was compared."], "structure": {"cell": {"a": 7.704, "c": 3.898}, "sites": [["Ca", "2a", 0, 0, 0], ["Ir", "8i", 0.1559, 0.5769, 0], ["Ge", "4f", 0.2742, 0.2742, 0]], "relaxed_in": "r²SCAN", "before_relaxation": {"source": "a calculated one from the Alexandria database", "space_group": "P4_2/mnm", "cell": {"a": 7.767, "c": 3.94}, "sites": [["Ca", "2a", 0, 0, 0], ["Ir", "8i", 0.155, 0.5776, 0], ["Ge", "4f", 0.274, 0.274, 0]]}}, "values": {"formation_energy_eV_per_atom": -0.482, "energy_above_hull_meV_per_atom": 43, "cohesive_energy_eV_per_atom": 5.96, "band_gap_eV": 0.0, "states_at_fermi_level_per_eV_per_atom": 0.36, "unenhanced_sommerfeld_coefficient_mJ_per_K2_per_mol_of_atoms": 0.86, "density_g_per_cm3": 13.7, "volume_Å3_per_atom": 16.53, "magnetic_order": "none", "formation_energy_with_spin_orbit_eV_per_atom": -0.471, "band_gap_with_spin_orbit_eV": 0.0, "states_at_fermi_level_with_spin_orbit_per_eV_per_atom": 0.4, "dimensions_of_bonding": 3, "is_polar": false, "nearest_neighbours_Å": {"Ir–Ge": 2.5, "Ca–Ge": 2.99}, "neighbours": {"Ca": "6 Ge (2 at 2.99 and 4 at 3.14 Å) and 12 Ir (8 at 3.34 and 4 at 3.47 Å)", "Ir": "3 Ge (1 at 2.50 and 2 at 2.53 Å), 6 Ir (1 at 2.68, 4 at 2.72 and 1 at 2.91 Å) and 3 Ca (2 at 3.34 and 1 at 3.47 Å)", "Ge": "6 Ir (2 at 2.50 and 4 at 2.53 Å) and 3 Ca (1 at 2.99 and 2 at 3.14 Å)"}, "shortest_distances_of_other_pairs_Å": {"Ca–Ca": 3.9, "Ge–Ge": 3.9}, "lowest_mixture_of_other_formulas": [{"formula": "CaIr2Ge2", "space_group": "I4/mmm", "share_of_atoms": 0.714, "formation_energy_eV_per_atom": -0.736, "structure_is_from": "the Materials Project"}, {"formula": "Ir", "share_of_atoms": 0.286}], "energy_above_that_mixture_meV_per_atom": 43}, "notes_on_the_results": {"notes": ["The relaxed crystal is itself among the listed phases, one from Alexandria.", "No lower state came from starting with parallel spins."]}, "run_times": {"relaxation_and_ground_state": ["The learned potential PET-MAD, first guess at the structure, which DFT may not use (14 atoms): 9 s on 4 vCPUs (AMD EPYC).", "Our DFT code, r²SCAN single point, 5 runs (14 atoms): from 12 s (160 k-points, light settings) to 40 s (400 k-points) on 4 vCPUs (Intel Xeon), summing to 2.5 min.", "Our DFT code, r²SCAN relaxation (14 atoms, 160 k-points, 6 steps): 8 s on 16 vCPUs (AMD EPYC).", "Our DFT code, r²SCAN single point with band energies (14 atoms, 180 k-points, bands at 118 k-points): 17 s on 16 vCPUs (Intel Xeon).", "Our DFT code, r²SCAN single point with density of states (14 atoms, 108 k-points, 864-point k-mesh for the density of states): 17 s on 16 vCPUs (Intel Xeon).", "Our DFT code, r²SCAN+SOC single point with density of states (14 atoms, 108 k-points, 864-point k-mesh for the density of states): 37 s on 16 vCPUs (AMD EPYC).", "Together these used 32 vCPU-minutes."]}}